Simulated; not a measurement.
{"title": "The residual resistivity of Al (fcc) with S on sites of Al, 12.0 for each 100 of all its sites", "composition, at.%": {"Al": 88.0, "S": 12.0}, "the perfect crystal": "Al (fcc), Fm-3m (225)", "series": ["The residual resistivity of Al (fcc) with S on sites of Al", "The residual resistivity of Al (fcc) with defects, about 12 for each 100 of all the crystal's sites", "The residual resistivity of metals with S on sites of the host, about 12 for each 100 of all the crystal's sites"], "method": "The Kubo–Greenwood formula, summed by our own script on the levels and velocities of plane-wave PAW DFT in VASP 6.6.1, in r²SCAN, PBEsol and LDA, all on structures that PBEsol relaxed at 400 eV on 2×2×2 k-points. Each method has one self-consistent run on each cell, on 8 other inequivalent k-points, at 400 eV, with a Gaussian smearing of 0.1 eV and the PBE PAW datasets Al and S. The runs have no spin, and no moments were tried. A periodic cell conducts perfectly by itself, so each one's conductivity, as a mean over directions, was summed with an added scattering rate η of 0.1 to 0.5 eV (a Lorentzian's half width), and fitted to 1/(ρ + aη) + cη. The result is the cells' mean ρ, and the extrapolation is our own. The atoms are at rest, so it leaves out phonons, as well as grain boundaries, surfaces, spin–orbit coupling and localisation beyond the cell.", "structures found by": "Three supercells of different shapes each had 208 Al sites. In each, 25 random Al atoms were replaced by S. Each cell was shaken and relaxed on the learned potential PET-MAD, and PBEsol then relaxed its atoms and its cell. The disorder is frozen in, and wasn't annealed. We didn't calculate whether the crystal would hold so much, or would hold it in this form, so a real film may instead have other defects, clusters or a second phase.", "our tests": "We compared about 680 of our results with about 3 defects for each 100 sites, in PBEsol, with the dilute limit by another method and program, which they needn't match exactly. In hosts with ample carriers, about 530 defects with no spin gave a median of 0.99 times that limit, with four fifths between 0.78 and 1.22 times, and all between 0.3 and 2.5. Another 70 weak scatterers, whose limit is under 5 µΩ·cm, gave 0.8 to 2.3 times, and 34 that were run with spin 0.2 to 1.9. In semimetals and other hosts with few carriers, 46 gave 0.1 to 3.3 times. That leaves out the cases that we call unresolved and ten whose guests lay in another place, and no larger amount was compared. The functionals share these errors, so their spread is no bound on them.", "lab check": "This method narrowly passed its lab check on crystals. r²SCAN (or PBEsol, for three with moments) was off by a factor of 1.32 on average, where our limit for passing is 1.35, against the measured residual resistivities of 21 crystals with 2 to 26% of vacancies or solutes. It gave 0.6 to 1.3 times the measured value, but 3.5 times for one nitride whose perfect crystal is unstable. It put in the right order all ten pairs that differ only in amount, and whose measured values differ by over 20%. None had interstitials or exchanged atoms, and none was of NiAl, TiN, Ru, Mo, Rh or Ir.", "doubts": ["Some of these results are doubtful; see the notes after them."], "results": {"r²SCAN": {"the residual resistivity, in µΩ·cm": 54.1, "the same from each cell alone, µΩ·cm": [56.8, 53.9, 51.6], "the same from η of 0.2 to 0.6 eV, µΩ·cm": 54.8, "the same for the perfect crystal, which should give zero, µΩ·cm": 0.0, "states at the Fermi level, per eV and atom": 0.35, "the perfect crystal's states there": 0.41}, "PBEsol": {"the residual resistivity, in µΩ·cm": 49.3, "the same from each cell alone, µΩ·cm": [52.2, 48.9, 46.8], "the same from η of 0.2 to 0.6 eV, µΩ·cm": 49.8, "the same for the perfect crystal, which should give zero, µΩ·cm": 0.1, "states at the Fermi level, per eV and atom": 0.37, "the perfect crystal's states there": 0.43}, "LDA": {"the residual resistivity, in µΩ·cm": 48.9, "the same from each cell alone, µΩ·cm": [52.0, 48.3, 46.5], "the same from η of 0.2 to 0.6 eV, µΩ·cm": 49.4, "the same for the perfect crystal, which should give zero, µΩ·cm": 0.1, "states at the Fermi level, per eV and atom": 0.38, "the perfect crystal's states there": 0.42}}, "the methods' range, as % of their mean": 10, "the resistivity over the number of defects for each 100 of all the sites, µΩ·cm": {"r²SCAN": 4.5, "PBEsol": 4.1, "LDA": 4.1}, "each element's rough share of the states at the Fermi level within the atoms' spheres, in r²SCAN, %": {"Al": 85, "S": 15}, "the relaxed cells, in PBEsol": {"density, g/cm³": 2.67, "the perfect crystal's density, g/cm³": 2.76, "swelling over the perfect crystal with as many sites, % by volume (unsure by 0.5 points or more)": 5.9, "the largest principal strain of any cell against the perfect crystal, at equal volumes, % (unsure by up to 2 points)": 4.1, "rms move of the atoms from their sites, Å": 0.52, "shortest and typical distance from an atom of the first element to the nearest of the second, Å": {"S–S": [2.98, 3.27], "S–Al": [2.29, 2.35], "Al–Al": [2.58, 2.73]}}, "the first cell": {"vectors, Å": [[4.21, -10.243, 10.447], [4.088, -8.249, -12.542], [14.053, 5.946, 0.08]], "atoms, Å": [["Al", 18.42, -4.53, -10.21], ["Al", 18.27, -6.43, -8.28], ["Al", 18.07, -8.39, -6.41], ["Al", 16.16, -11.92, -4.14], ["Al", 17.92, -9.93, -4.2], ["Al", 20.3, -9.12, -3.15], ["Al", 18.83, -12.25, -3.16], ["Al", 12.24, -6.47, -10.31], ["Al", 13.58, -4.13, -9.94], ["Al", 15.72, -2.49, -10.15], ["Al", 10.13, -10.49, -8.32], ["Al", 12.17, -8.36, -8.26], ["Al", 14.14, -6.34, -8.24], ["Al", 16.25, -4.48, -8.29], ["Al", 10.07, -12.37, -6.27], ["Al", 12.16, -10.39, -6.3], ["Al", 14.07, -8.25, -6.21], ["Al", 16.18, -6.3, -6.3], ["Al", 17.32, -3.82, -5.73], ["Al", 10.32, -14.47, -4.26], ["Al", 12.25, -12.36, -4.24], ["Al", 14.07, -10.22, -4.21], ["Al", 15.94, -8.09, -4.21], ["Al", 19.07, -5.8, -5.51], ["Al", 10.26, -16.44, -2.33], ["Al", 12.5, -14.32, -2.26], ["Al", 14.45, -12.34, -2.09], ["Al", 16.14, -10.06, -2.06], ["Al", 18.16, -8.12, -1.92], ["Al", 18.11, -10.2, -0.01], ["Al", 20.38, -8.39, 0.03], ["Al", 6.2, -8.46, -10.35], ["Al", 9.9, -4.73, -10.61], ["Al", 8.3, -8.33, -8.44], ["Al", 10.25, -6.26, -8.38], ["Al", 13.98, -1.57, -8.25], ["Al", 16.22, -0.09, -8.42], ["Al", 8.07, -10.15, -6.1], ["Al", 10.16, -8.42, -6.39], ["Al", 12.01, -6.2, -6.17], ["Al", 14.48, -4.11, -5.75], ["Al", 15.74, -1.68, -6.12], ["Al", 8.28, -12.39, -4.14], ["Al", 10.27, -10.35, -4.29], ["Al", 12.08, -8.27, -4.14], ["Al", 13.84, -6.14, -4.07], ["Al", 16.04, -4.57, -3.38], ["Al", 8.51, -14.34, -2.06], ["Al", 10.39, -12.42, -2.06], ["Al", 12.22, -10.33, -2.16], ["Al", 14.1, -8.14, -2.11], ["Al", 18.52, -4.58, -1.92], ["Al", 8.31, -16.42, -0.25], ["Al", 12.33, -12.46, -0.15], ["Al", 14.14, -10.24, -0.14], ["Al", 16.12, -8.08, -0.1], ["Al", 18.34, -6.35, 0.15], ["Al", 14.35, -12.3, 1.83], ["Al", 16.07, -10.15, 1.87], ["Al", 18.35, -8.38, 2.08], ["Al", 18.0, -2.29, -8.8], ["Al", 6.21, -6.62, -8.16], ["Al", 8.2, -4.17, -8.53], ["Al", 8.28, -6.18, -6.5], ["Al", 10.26, -4.05, -6.57], ["Al", 11.77, -1.71, -6.37], ["Al", 13.83, 0.23, -6.11], ["Al", 6.42, -10.13, -3.91], ["Al", 7.23, -7.64, -4.34], ["Al", 9.81, -6.85, -4.29], ["Al", 11.8, -3.84, -4.28], ["Al", 13.71, -1.9, -4.15], ["Al", 15.92, -0.1, -3.97], ["Al", 6.47, -12.36, -2.0], ["Al", 10.16, -8.42, -2.01], ["Al", 11.92, -6.21, -2.02], ["Al", 13.69, -4.15, -2.03], ["Al", 15.62, -2.15, -2.04], ["Al", 8.34, -12.32, -0.01], ["Al", 10.28, -10.35, 0.0], ["Al", 12.13, -8.26, -0.06], ["Al", 14.0, -6.16, -0.05], ["Al", 16.11, -4.59, -0.53], ["Al", 8.29, -14.35, 2.03], ["Al", 10.35, -12.37, 1.91], ["Al", 12.24, -10.28, 1.96], ["Al", 14.09, -8.18, 1.92], ["Al", 16.18, -6.16, 1.82], ["Al", 18.43, -4.46, 2.2], ["Al", 16.13, -8.16, 3.66], ["Al", 18.33, -6.56, 4.28], ["Al", 3.98, -6.14, -6.4], ["Al", 6.19, -4.25, -6.47], ["Al", 8.11, -2.07, -6.59], ["Al", 17.86, -2.36, -3.46], ["Al", 8.23, -4.14, -4.68], ["Al", 9.89, -1.85, -4.06], ["Al", 11.72, 0.67, -4.42], ["Al", 14.08, 1.95, -3.93], ["Al", 6.19, -8.38, -1.77], ["Al", 8.2, -6.5, -2.0], ["Al", 11.87, -2.04, -2.02], ["Al", 13.92, -0.12, -1.95], ["Al", 6.37, -10.39, 0.1], ["Al", 8.17, -8.3, 0.14], ["Al", 10.1, -6.28, 0.09], ["Al", 11.79, -4.09, 0.1], ["Al", 13.9, -2.26, 0.13], ["Al", 15.83, -0.22, 0.22], ["Al", 6.29, -12.43, 2.09], ["Al", 8.31, -10.35, 2.09], ["Al", 10.13, -8.24, 2.05], ["Al", 12.1, -6.16, 2.04], ["Al", 14.11, -4.22, 2.1], ["Al", 15.97, -2.21, 2.29], ["Al", 8.35, -12.46, 3.96], ["Al", 10.26, -10.37, 4.07], ["Al", 12.09, -8.25, 3.92], ["Al", 14.11, -6.28, 3.96], ["Al", 16.33, -4.49, 3.96], ["Al", 13.49, -7.77, 6.14], ["Al", 16.03, -6.79, 6.01], ["Al", 4.57, -4.29, -3.53], ["Al", 6.05, -2.23, -4.57], ["Al", 11.03, -9.09, 6.35], ["Al", 3.92, -7.04, -1.05], ["Al", 12.34, 2.0, -1.71], ["Al", 14.54, 3.72, -1.91], ["Al", 6.16, -6.35, 0.24], ["Al", 8.32, -4.15, 0.26], ["Al", 12.11, -0.1, 0.25], ["Al", 14.23, 1.88, 0.19], ["Al", 6.26, -8.41, 2.27], ["Al", 8.12, -6.26, 2.19], ["Al", 10.11, -4.19, 2.35], ["Al", 12.04, -2.2, 2.25], ["Al", 14.02, -0.19, 2.27], ["Al", 6.36, -10.51, 4.2], ["Al", 8.23, -8.39, 4.28], ["Al", 10.13, -6.26, 4.19], ["Al", 12.1, -4.29, 4.3], ["Al", 13.99, -2.28, 4.3], ["Al", 16.1, -0.31, 4.28], ["Al", 6.33, -12.34, 6.31], ["Al", 8.41, -10.44, 6.31], ["Al", 16.08, -1.89, 6.68], ["Al", 8.58, 1.3, -1.91], ["Al", 14.58, -6.61, 8.4], ["Al", 16.73, -4.8, 7.77], ["Al", 2.31, -4.36, -1.91], ["Al", 4.23, -2.17, -1.99], ["Al", 6.46, -0.47, -1.92], ["Al", 4.13, -4.19, 0.11], ["Al", 6.13, -2.2, 0.23], ["Al", 8.58, -0.69, 0.05], ["Al", 10.1, 1.85, 0.26], ["Al", 4.08, -6.2, 2.05], ["Al", 6.1, -4.28, 2.21], ["Al", 8.09, -2.22, 2.28], ["Al", 10.1, -0.21, 2.22], ["Al", 12.04, 1.89, 2.24], ["Al", 4.09, -8.23, 4.02], ["Al", 6.15, -6.36, 4.17], ["Al", 8.05, -4.23, 4.27], ["Al", 10.04, -2.13, 4.27], ["Al", 12.01, -0.11, 4.24], ["Al", 6.36, -8.33, 6.38], ["Al", 8.1, -6.16, 6.23], ["Al", 10.07, -4.15, 6.25], ["Al", 11.97, -2.07, 6.23], ["Al", 6.54, -10.32, 8.4], ["Al", 8.38, -8.3, 8.53], ["Al", 11.5, -6.34, 9.19], ["Al", 2.27, -2.09, 0.1], ["Al", 4.33, -0.11, -0.06], ["Al", 6.52, 1.68, 0.0], ["Al", 2.12, -4.21, 2.09], ["Al", 4.1, -2.16, 2.19], ["Al", 6.2, -0.16, 2.18], ["Al", 4.02, -4.24, 4.22], ["Al", 4.24, -6.3, 6.12], ["Al", 4.2, -8.31, 8.22], ["Al", 4.43, -10.29, 10.21], ["S", 17.76, -14.08, -2.09], ["S", 19.86, -11.1, -1.44], ["S", 15.66, -13.23, 0.05], ["S", 7.62, -6.75, -11.13], ["S", 6.39, -11.05, -7.5], ["S", 13.06, -3.62, -7.56], ["S", 6.44, -13.55, -5.12], ["S", 17.62, -6.43, -3.48], ["S", 10.17, -15.01, 0.81], ["S", 4.94, -8.31, -6.82], ["S", 8.58, -10.15, -2.62], ["S", 13.98, -10.52, 4.7], ["S", 5.16, -6.42, -4.29], ["S", 9.82, -4.92, -3.04], ["S", 4.55, -9.87, 5.67], ["S", 2.98, -4.08, -5.29], ["S", 6.75, -4.75, -1.42], ["S", 7.81, -2.22, -3.09], ["S", 10.52, -0.08, -2.57], ["S", 17.44, -2.97, 0.58], ["S", 9.9, -2.64, -0.74], ["S", 9.99, -7.19, 7.3], ["S", 12.74, -5.62, 7.25], ["S", 15.21, -3.88, 5.89], ["S", 12.72, 4.4, 0.77]]}, "notes_on_the_results": {"doubts": ["In the relaxation up to 24% of a cell's atoms on sites moved by over 0.6 Å, so the lattice has partly rebuilt itself, and the name says only how it began.", "A cell changed its shape by 4%, which a film's surroundings might not allow."]}, "run_times": ["relaxations with the learned potential PET-MAD, and not DFT, 4 runs (208 atoms): 49 to 157 s each on 4 vCPUs (AMD EPYC, Intel Xeon).", "PBEsol relaxation, in VASP, 9 runs (208 atoms): 243 to 3,482 s each on 32 vCPUs (AMD EPYC, Intel Xeon).", "r²SCAN single point with optical matrix elements, in VASP, 6 runs (208 atoms): 614 to 2,018 s each on 32 vCPUs (AMD EPYC, Intel Xeon).", "PBEsol single point with optical matrix elements, in VASP, 6 runs (208 atoms): 307 to 1,308 s each on 32 vCPUs (AMD EPYC, Intel Xeon).", "LDA single point with optical matrix elements, in VASP, 6 runs (208 atoms): 200 to 1,654 s each on 32 vCPUs (AMD EPYC, Intel Xeon)."]}